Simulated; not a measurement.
{"formula": "Sr2PtO3", "space_group": "Immm", "property": "electronic permittivity and Born charges", "method": {"name": "HSE06 perturbation theory, with the ions held, on the structure from r²SCAN", "program": "dft", "known_error": "In our tests of HSE06 on 19 crystals without moments, the electronic permittivity was typically 2% from the measured one, and at worst 35% too low."}, "notes": ["The indices and the reflectance, at normal incidence, hold well below the gap and above the vibrations, and the polarisability is by Clausius and Mossotti's relation. A single permittivity is a mean over directions, and the single index and the reflectance follow from the mean electronic permittivity. The principal indices are listed lowest first, and the birefringence is their spread.", "Tensors have x along a and y in the plane of a and b, and a Born tensor is that of the atom at its site's listed position, with a row for each direction of the field. An element's sites are numbered in the structure's order.", "The values leave out spin–orbit coupling."], "caution": "Some of these results are doubtful; see the notes after them.", "structure": {"cell": {"a": 3.579, "b": 4.001, "c": 12.78}, "sites": [["Sr", "4i", 0, 0, 0.3532], ["Pt", "2a", 0, 0, 0], ["O", "2d", 0.5, 0, 0.5], ["O", "4i", 0, 0, 0.1611]], "relaxed_in": "r²SCAN", "starting_structure": "a calculated one, made by putting other elements into a structure from the Materials Project or the Crystallography Open Database and relaxing it with the learned potential PET-OMat"}, "values": {"electronic_permittivity": 4.62, "refractive_index": 2.15, "principal_refractive_indices": [2.126, 2.137, 2.187], "birefringence": 0.061, "reflectance_below_the_gap": 0.133, "electronic_polarisability_Å3_per_formula_unit": 11.9, "electronic_permittivity_tensor": [[4.52, 0, 0], [0, 4.78, 0], [0, 0, 4.57]], "born_charges_e": [{"site": "Sr", "mean": 2.64, "tensor": [[2.62, 0, 0], [0, 2.5, 0], [0, 0, 2.79]]}, {"site": "Pt", "mean": 1.29, "tensor": [[-1.16, 0, 0], [0, 2.87, 0], [0, 0, 2.16]]}, {"site": "O1", "mean": -2.26, "tensor": [[-1.01, 0, 0], [0, -4.5, 0], [0, 0, -1.27]]}, {"site": "O2", "mean": -2.15, "tensor": [[-1.53, 0, 0], [0, -1.69, 0], [0, 0, -3.24]]}]}, "ground_state": {"method": "r²SCAN", "program": "dft", "energy_above_hull_meV_per_atom": 22, "magnetic_order": "none"}, "notes_on_the_results": {"notes": ["Those differ slightly, which adds to the error of any difference between the runs, and can by itself fail a check.", "The field's k-mesh was a little too coarse. So HSE06's response is corrected by two thirds of the change that r²SCAN shows from that mesh to a converged one, since HSE06's electronic permittivity changed by about that share in our tests. Uncorrected, the mean electronic permittivity is 4.56.", "Where the gap without exact exchange is narrow or closed, as it is here, HSE06's electronic permittivity can be far off.", "The structure's stability wasn't tested in HSE06. In r²SCAN a vibration at Γ is imaginary, at 172i cm⁻¹.", "The remaining notes are on the crystal's structure and ground state.", "The crystal's relaxation began in space group Imm2 with 6 atoms in the primitive cell, and ended within 0.03 Å of the higher symmetry of space group Immm.", "In our tests on compounds of Rh, Ir, Pd, Pt or Au with oxygen or a halogen, so narrow a gap in r²SCAN was typically 45 to 65% narrower than HSE06's, which may itself be too wide."]}, "run_times": {"this_property": ["HSE06 single point (6 atoms, 120 k-points): 22 s on 16 vCPUs (Intel Xeon).", "HSE06 DFPT permittivity and Born charges with their ground state (6 atoms, 120 k-points): 2.3 h on 16 vCPUs (Intel Xeon).", "r²SCAN DFPT permittivity and Born charges with their ground state (6 atoms, 120 k-points): 2.0 min on 4 vCPUs (Intel Xeon).", "r²SCAN DFPT permittivity and Born charges with their ground state (6 atoms, 243 k-points, further k-points of its own for the field's response): 33 s on 16 vCPUs (AMD EPYC).", "Together these used 37 vCPU-hours."]}}